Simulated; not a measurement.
{"formula": "Rh3Ir2Cu", "space_group": "P4/mmm", "property": "Mössbauer parameters", "of": {"nucleus": "193Ir"}, "method": {"name": "r²SCAN", "program": "dft", "known_error": "These runs use's own PAW data, which differ from the ground state's."}, "notes": ["Spin–orbit coupling is left out, which can move the gradients at and beside Ir. In our tests it moved some heavy elements' by next to nothing, and Bi's in Bi₂Se₃ by over half."], "values": {"sites": {"Ir": {"isomer_shift_mm_per_s": 0.57, "quadrupole_splitting_mm_per_s": -0.1, "Vzz_1e21_V_per_m2": -0.63, "asymmetry": 0, "Vzz_axis": "along c"}}}, "structure": {"cell": {"a": 2.701, "c": 11.152}, "sites": [["Rh", "1a", 0, 0, 0], ["Rh", "2g", 0, 0, 0.3385], ["Ir", "2h", 0.5, 0.5, 0.1731], ["Cu", "1d", 0.5, 0.5, 0.5]], "relaxed_in": "r²SCAN", "starting_structure": "a calculated one from the Alexandria database"}, "ground_state": {"method": "r²SCAN", "program": "dft", "energy_above_hull_meV_per_atom": 31, "magnetic_order": "none"}, "notes_on_the_results": {"notes": ["The parameters are for atoms at rest. Velocities are for the γ ray of 73 keV. The splitting has the sign of eQVzz, for the ground level's tabulated quadrupole moment Q of +751 mb (Stone, IAEA, INDC(NDS)-0833, 2021).", "At Ir, a coarser mesh of k-points changes the quadrupole splitting by 0.02 mm/s.", "By Löwdin's projections in the DFT code, Ir's d orbitals hold 7.82 electrons, and dxy + dx²−y² − (dxz + dyz)/2 − dz² is −0.03, with z along the axis of Vzz. These counts move charge from anions to cations, so they compare only between sites with like neighbours, and to about 0.03 electron. A positive imbalance makes Vzz more positive, but uneven p orbitals, which aren't counted, often outweigh it.", "The isomer shift is against Ir metal, from the density at the nucleus by a straight line that is fitted to the measured shifts of 7 sites. So few sites make the known error itself unsure, and five of them are complex ions, which we calculated in salts of our own choice."]}, "run_times": {"this_property": ["r²SCAN single point with electric field gradients (6 atoms, 4,840 k-points): 26 s on 4 vCPUs (Intel Xeon).", "r²SCAN single point with electric field gradients on a coarser k-mesh as a check (6 atoms, 2,312 k-points): 46 s on 4 vCPUs (Intel Xeon).", "r²SCAN single point (6 atoms, 1,014 k-points): 18 s on 4 vCPUs (AMD EPYC).", "Together these used 6.0 vCPU-minutes."]}}